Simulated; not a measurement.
{"series": "on α-cristobalite SiO₂(101) with 4.9 single silanols per nm²: first TaCl₅ binds at O–H and loses Cl as HCl; then H₂O replaces the grafted group's Cl with OH, releasing HCl (four times); and in this step MCl₄ binds at the grafted group's O–H and loses Cl as HCl", "what_changes": "the central atom M", "about": "These values are gathered from the members' own records, and the series may have further members that aren't given here. A pair of members is compared in the methods that have both. The methods disagree on it if two put it in opposite orders, each by more than any stated margin, and it's otherwise too close to tell if one is within that margin. Signs are counted likewise. A percentage is null where the mean size is within the margin. Agreement between methods doesn't show that they're right.", "quantities": [{"quantity": "the barrier from the lowest earlier minimum on the surface to the saddle, in eV", "methods_and_checks": ["Plane-wave PAW DFT on slabs in VASP 6.6.1, with no zero-point terms. A learned potential proposed the structures, r²SCAN+rVV10 converged them, and any other method is a single point on those. This sort of step missed our check against measurements. Against 4 measured apparent activation energies, of silanes with silica's OH and of water with Al–CH₃, with zero-point terms added, r²SCAN+rVV10 was off by 0.27 eV on average (31% of their mean size), and too low in 2. On the same structures the error was 0.26 eV (30%) in HSE06-D3(BJ), 0.28 eV (33%) in rev-vdW-DF2, 0.48 eV (56%) in RPBE. Of 5 differences over 0.3 eV between those cases, r²SCAN+rVV10 had the right sign in 3, and was off by 0.45 eV (55%) on average. One reference was measured in supercritical CO₂, and one is our slope through two measured rates. No barrier of a metal precursor, or on a nitride, was checked. As a rough test of energies, one molecule's ligand exchanges in r²SCAN+rVV10 released this share of a whole cycle's measured heat, which includes the film's condensation: 72% for Al₂O₃. These checks, and any counts of repeated searches, are from calculations in our DFT code, another code. On our DFT code's structures for 81 cases, VASP's barriers and energies differed from that code's by a mean 0.016 eV in r²SCAN+rVV10 (1.4% of their mean size), by 0.009 eV or less in HSE06-D3(BJ) and RPBE (under 1%), and by 0.031 eV in rev-vdW-DF2 (3%). In the 38 quickest of 64 cases that were repeated whole, r²SCAN+rVV10's values differed by a median 0.013 eV (1%). But three of those searches ended with another path or site, and had values up to fourfold, or 1.5 eV, apart. RPBE has no dispersion term, so can put a state that dispersion binds, as it does a large adsorbed molecule, far too high. The methods' agreement is therefore also counted without it."], "members": [{"member": "Si", "r²SCAN+rVV10": 0.58, "HSE06-D3(BJ)": 0.6, "rev-vdW-DF2": 0.54, "RPBE": 0.49}, {"member": "Ti", "r²SCAN+rVV10": 0.91, "HSE06-D3(BJ)": 1.01, "rev-vdW-DF2": 0.81, "RPBE": 0.78}, {"member": "Zr", "note": "In such a lowest product the bridging O usually keeps an H, and the graft can gain a further bond to the surface, which the value includes.", "r²SCAN+rVV10": 1.16, "HSE06-D3(BJ)": 1.2, "rev-vdW-DF2": 1.05, "RPBE": 0.98}], "agreement": {"margin": 0.03, "all methods but RPBE": {"on_each_member's_sign": {"agree": 3, "disagree": 0}, "on_each_pair's_order": {"agree": 3, "disagree": 0}}, "all methods": {"on_each_member's_sign": {"agree": 3, "disagree": 0}, "on_each_pair's_order": {"agree": 3, "disagree": 0}}, "HSE06-D3(BJ) against r²SCAN+rVV10": {"on_each_member's_sign": {"agree": 3, "disagree": 0}, "on_each_pair's_order": {"agree": 3, "disagree": 0}, "mean_difference": 0.0533, "mean_absolute_difference_as_percent_of_the_mean_size": 6.0, "mean_absolute_difference_in_changes_between_members_as_percent_of_their_mean_size": 13.8}, "rev-vdW-DF2 against r²SCAN+rVV10": {"on_each_member's_sign": {"agree": 3, "disagree": 0}, "on_each_pair's_order": {"agree": 3, "disagree": 0}, "mean_difference": -0.0833, "mean_absolute_difference_as_percent_of_the_mean_size": 9.4, "mean_absolute_difference_in_changes_between_members_as_percent_of_their_mean_size": 12.1}, "RPBE against r²SCAN+rVV10": {"on_each_member's_sign": {"agree": 3, "disagree": 0}, "on_each_pair's_order": {"agree": 3, "disagree": 0}, "mean_difference": -0.133, "mean_absolute_difference_as_percent_of_the_mean_size": 15.1, "mean_absolute_difference_in_changes_between_members_as_percent_of_their_mean_size": 15.5}}}, {"quantity": "the largest rise on the whole way from the reactants to the products, any desorption included, in eV", "methods_and_checks": ["Plane-wave PAW DFT on slabs in VASP 6.6.1, with no zero-point terms. A learned potential proposed the structures, r²SCAN+rVV10 converged them, and any other method is a single point on those. This sort of step missed our check against measurements. Against 4 measured apparent activation energies, of silanes with silica's OH and of water with Al–CH₃, with zero-point terms added, r²SCAN+rVV10 was off by 0.27 eV on average (31% of their mean size), and too low in 2. On the same structures the error was 0.26 eV (30%) in HSE06-D3(BJ), 0.28 eV (33%) in rev-vdW-DF2, 0.48 eV (56%) in RPBE. Of 5 differences over 0.3 eV between those cases, r²SCAN+rVV10 had the right sign in 3, and was off by 0.45 eV (55%) on average. One reference was measured in supercritical CO₂, and one is our slope through two measured rates. No barrier of a metal precursor, or on a nitride, was checked. As a rough test of energies, one molecule's ligand exchanges in r²SCAN+rVV10 released this share of a whole cycle's measured heat, which includes the film's condensation: 72% for Al₂O₃. These checks, and any counts of repeated searches, are from calculations in our DFT code, another code. On our DFT code's structures for 81 cases, VASP's barriers and energies differed from that code's by a mean 0.016 eV in r²SCAN+rVV10 (1.4% of their mean size), by 0.009 eV or less in HSE06-D3(BJ) and RPBE (under 1%), and by 0.031 eV in rev-vdW-DF2 (3%). In the 38 quickest of 64 cases that were repeated whole, r²SCAN+rVV10's values differed by a median 0.013 eV (1%). But three of those searches ended with another path or site, and had values up to fourfold, or 1.5 eV, apart. RPBE has no dispersion term, so can put a state that dispersion binds, as it does a large adsorbed molecule, far too high. The methods' agreement is therefore also counted without it."], "members": [{"member": "Si", "r²SCAN+rVV10": 0.89, "HSE06-D3(BJ)": 0.87, "rev-vdW-DF2": 0.84, "RPBE": 1.13}, {"member": "Ti", "r²SCAN+rVV10": 0.91, "HSE06-D3(BJ)": 1.01, "rev-vdW-DF2": 0.81, "RPBE": 0.78}, {"member": "Zr", "note": "In such a lowest product the bridging O usually keeps an H, and the graft can gain a further bond to the surface, which the value includes.", "r²SCAN+rVV10": 1.26, "HSE06-D3(BJ)": 1.22, "rev-vdW-DF2": 1.09, "RPBE": 0.98}], "agreement": {"margin": 0.03, "all methods but RPBE": {"on_each_member's_sign": {"agree": 3, "disagree": 0}, "on_each_pair's_order": {"agree": 2, "disagree": 0, "too_close_to_tell": 1}}, "all methods": {"on_each_member's_sign": {"agree": 3, "disagree": 0}, "on_each_pair's_order": {"agree": 1, "disagree": 2}}, "HSE06-D3(BJ) against r²SCAN+rVV10": {"on_each_member's_sign": {"agree": 3, "disagree": 0}, "on_each_pair's_order": {"agree": 2, "disagree": 0, "too_close_to_tell": 1}, "mean_difference": 0.0133, "mean_absolute_difference_as_percent_of_the_mean_size": 5.2, "mean_absolute_difference_in_changes_between_members_as_percent_of_their_mean_size": 37.8}, "rev-vdW-DF2 against r²SCAN+rVV10": {"on_each_member's_sign": {"agree": 3, "disagree": 0}, "on_each_pair's_order": {"agree": 2, "disagree": 0, "too_close_to_tell": 1}, "mean_difference": -0.107, "mean_absolute_difference_as_percent_of_the_mean_size": 10.5, "mean_absolute_difference_in_changes_between_members_as_percent_of_their_mean_size": 32.4}, "RPBE against r²SCAN+rVV10": {"on_each_member's_sign": {"agree": 3, "disagree": 0}, "on_each_pair's_order": {"agree": 1, "disagree": 1, "too_close_to_tell": 1}, "mean_difference": -0.0567, "mean_absolute_difference_as_percent_of_the_mean_size": 21.2, "mean_absolute_difference_in_changes_between_members_as_percent_of_their_mean_size": 140.5}}}, {"quantity": "the saddle's energy from the gas, in eV", "methods_and_checks": ["Plane-wave PAW DFT on slabs in VASP 6.6.1, with no zero-point terms. A learned potential proposed the structures, r²SCAN+rVV10 converged them, and any other method is a single point on those. This sort of step missed our check against measurements. Against 4 measured apparent activation energies, of silanes with silica's OH and of water with Al–CH₃, with zero-point terms added, r²SCAN+rVV10 was off by 0.27 eV on average (31% of their mean size), and too low in 2. On the same structures the error was 0.26 eV (30%) in HSE06-D3(BJ), 0.28 eV (33%) in rev-vdW-DF2, 0.48 eV (56%) in RPBE. Of 5 differences over 0.3 eV between those cases, r²SCAN+rVV10 had the right sign in 3, and was off by 0.45 eV (55%) on average. One reference was measured in supercritical CO₂, and one is our slope through two measured rates. No barrier of a metal precursor, or on a nitride, was checked. As a rough test of energies, one molecule's ligand exchanges in r²SCAN+rVV10 released this share of a whole cycle's measured heat, which includes the film's condensation: 72% for Al₂O₃. These checks, and any counts of repeated searches, are from calculations in our DFT code, another code. On our DFT code's structures for 81 cases, VASP's barriers and energies differed from that code's by a mean 0.016 eV in r²SCAN+rVV10 (1.4% of their mean size), by 0.009 eV or less in HSE06-D3(BJ) and RPBE (under 1%), and by 0.031 eV in rev-vdW-DF2 (3%). In the 38 quickest of 64 cases that were repeated whole, r²SCAN+rVV10's values differed by a median 0.013 eV (1%). But three of those searches ended with another path or site, and had values up to fourfold, or 1.5 eV, apart. RPBE has no dispersion term, so can put a state that dispersion binds, as it does a large adsorbed molecule, far too high. The methods' agreement is therefore also counted without it."], "members": [{"member": "Si", "r²SCAN+rVV10": -0.03, "HSE06-D3(BJ)": -0.05, "rev-vdW-DF2": 0.02, "RPBE": 1.13}, {"member": "Ti", "r²SCAN+rVV10": -0.53, "HSE06-D3(BJ)": -0.49, "rev-vdW-DF2": -0.35, "RPBE": 0.67}, {"member": "Zr", "note": "In such a lowest product the bridging O usually keeps an H, and the graft can gain a further bond to the surface, which the value includes.", "r²SCAN+rVV10": -0.91, "HSE06-D3(BJ)": -0.94, "rev-vdW-DF2": -0.73, "RPBE": 0.27}], "agreement": {"margin": 0.03, "all methods but RPBE": {"on_each_member's_sign": {"agree": 2, "disagree": 0, "too_close_to_tell": 1}, "on_each_pair's_order": {"agree": 3, "disagree": 0}}, "all methods": {"on_each_member's_sign": {"agree": 0, "disagree": 3}, "on_each_pair's_order": {"agree": 3, "disagree": 0}}, "HSE06-D3(BJ) against r²SCAN+rVV10": {"on_each_member's_sign": {"agree": 2, "disagree": 0, "too_close_to_tell": 1}, "on_each_pair's_order": {"agree": 3, "disagree": 0}, "mean_difference": -0.00333, "mean_absolute_difference_as_percent_of_the_mean_size": 6.1, "mean_absolute_difference_in_changes_between_members_as_percent_of_their_mean_size": 8.0}, "rev-vdW-DF2 against r²SCAN+rVV10": {"on_each_member's_sign": {"agree": 2, "disagree": 0, "too_close_to_tell": 1}, "on_each_pair's_order": {"agree": 3, "disagree": 0}, "mean_difference": 0.137, "mean_absolute_difference_as_percent_of_the_mean_size": 27.9, "mean_absolute_difference_in_changes_between_members_as_percent_of_their_mean_size": 14.8}, "RPBE against r²SCAN+rVV10": {"on_each_member's_sign": {"agree": 0, "disagree": 2, "too_close_to_tell": 1}, "on_each_pair's_order": {"agree": 3, "disagree": 0}, "mean_difference": 1.18, "mean_absolute_difference_as_percent_of_the_mean_size": 240.8, "mean_absolute_difference_in_changes_between_members_as_percent_of_their_mean_size": 4.5}}}, {"quantity": "the adsorption energy, in eV", "methods_and_checks": ["Plane-wave PAW DFT on slabs in VASP 6.6.1, with no zero-point terms. A learned potential proposed the structures, r²SCAN+rVV10 converged them, and any other method is a single point on those. This sort of step missed our check against measurements. Against 4 measured apparent activation energies, of silanes with silica's OH and of water with Al–CH₃, with zero-point terms added, r²SCAN+rVV10 was off by 0.27 eV on average (31% of their mean size), and too low in 2. On the same structures the error was 0.26 eV (30%) in HSE06-D3(BJ), 0.28 eV (33%) in rev-vdW-DF2, 0.48 eV (56%) in RPBE. Of 5 differences over 0.3 eV between those cases, r²SCAN+rVV10 had the right sign in 3, and was off by 0.45 eV (55%) on average. One reference was measured in supercritical CO₂, and one is our slope through two measured rates. No barrier of a metal precursor, or on a nitride, was checked. As a rough test of energies, one molecule's ligand exchanges in r²SCAN+rVV10 released this share of a whole cycle's measured heat, which includes the film's condensation: 72% for Al₂O₃. These checks, and any counts of repeated searches, are from calculations in our DFT code, another code. On our DFT code's structures for 81 cases, VASP's barriers and energies differed from that code's by a mean 0.016 eV in r²SCAN+rVV10 (1.4% of their mean size), by 0.009 eV or less in HSE06-D3(BJ) and RPBE (under 1%), and by 0.031 eV in rev-vdW-DF2 (3%). In the 38 quickest of 64 cases that were repeated whole, r²SCAN+rVV10's values differed by a median 0.013 eV (1%). But three of those searches ended with another path or site, and had values up to fourfold, or 1.5 eV, apart. RPBE has no dispersion term, so can put a state that dispersion binds, as it does a large adsorbed molecule, far too high. The methods' agreement is therefore also counted without it."], "members": [{"member": "Si", "r²SCAN+rVV10": -0.61, "HSE06-D3(BJ)": -0.65, "rev-vdW-DF2": -0.5, "RPBE": 0.64}, {"member": "Ti", "r²SCAN+rVV10": -1.44, "HSE06-D3(BJ)": -1.51, "rev-vdW-DF2": -1.17, "RPBE": -0.11}, {"member": "Zr", "note": "In such a lowest product the bridging O usually keeps an H, and the graft can gain a further bond to the surface, which the value includes.", "r²SCAN+rVV10": -2.07, "HSE06-D3(BJ)": -2.13, "rev-vdW-DF2": -1.79, "RPBE": -0.71}], "agreement": {"margin": 0.03, "all methods but RPBE": {"on_each_member's_sign": {"agree": 3, "disagree": 0}, "on_each_pair's_order": {"agree": 3, "disagree": 0}}, "all methods": {"on_each_member's_sign": {"agree": 2, "disagree": 1}, "on_each_pair's_order": {"agree": 3, "disagree": 0}}, "HSE06-D3(BJ) against r²SCAN+rVV10": {"on_each_member's_sign": {"agree": 3, "disagree": 0}, "on_each_pair's_order": {"agree": 3, "disagree": 0}, "mean_difference": -0.0567, "mean_absolute_difference_as_percent_of_the_mean_size": 4.1, "mean_absolute_difference_in_changes_between_members_as_percent_of_their_mean_size": 2.1}, "rev-vdW-DF2 against r²SCAN+rVV10": {"on_each_member's_sign": {"agree": 3, "disagree": 0}, "on_each_pair's_order": {"agree": 3, "disagree": 0}, "mean_difference": 0.22, "mean_absolute_difference_as_percent_of_the_mean_size": 16.0, "mean_absolute_difference_in_changes_between_members_as_percent_of_their_mean_size": 11.6}, "RPBE against r²SCAN+rVV10": {"on_each_member's_sign": {"agree": 2, "disagree": 1}, "on_each_pair's_order": {"agree": 3, "disagree": 0}, "mean_difference": 1.31, "mean_absolute_difference_as_percent_of_the_mean_size": 95.6, "mean_absolute_difference_in_changes_between_members_as_percent_of_their_mean_size": 7.5}}}, {"quantity": "the reaction energy, in eV", "methods_and_checks": ["Plane-wave PAW DFT on slabs in VASP 6.6.1, with no zero-point terms. A learned potential proposed the structures, r²SCAN+rVV10 converged them, and any other method is a single point on those. This sort of step missed our check against measurements. Against 4 measured apparent activation energies, of silanes with silica's OH and of water with Al–CH₃, with zero-point terms added, r²SCAN+rVV10 was off by 0.27 eV on average (31% of their mean size), and too low in 2. On the same structures the error was 0.26 eV (30%) in HSE06-D3(BJ), 0.28 eV (33%) in rev-vdW-DF2, 0.48 eV (56%) in RPBE. Of 5 differences over 0.3 eV between those cases, r²SCAN+rVV10 had the right sign in 3, and was off by 0.45 eV (55%) on average. One reference was measured in supercritical CO₂, and one is our slope through two measured rates. No barrier of a metal precursor, or on a nitride, was checked. As a rough test of energies, one molecule's ligand exchanges in r²SCAN+rVV10 released this share of a whole cycle's measured heat, which includes the film's condensation: 72% for Al₂O₃. These checks, and any counts of repeated searches, are from calculations in our DFT code, another code. On our DFT code's structures for 81 cases, VASP's barriers and energies differed from that code's by a mean 0.016 eV in r²SCAN+rVV10 (1.4% of their mean size), by 0.009 eV or less in HSE06-D3(BJ) and RPBE (under 1%), and by 0.031 eV in rev-vdW-DF2 (3%). In the 38 quickest of 64 cases that were repeated whole, r²SCAN+rVV10's values differed by a median 0.013 eV (1%). But three of those searches ended with another path or site, and had values up to fourfold, or 1.5 eV, apart. RPBE has no dispersion term, so can put a state that dispersion binds, as it does a large adsorbed molecule, far too high. The methods' agreement is therefore also counted without it."], "members": [{"member": "Si", "r²SCAN+rVV10": -0.7, "HSE06-D3(BJ)": -0.75, "rev-vdW-DF2": -0.62, "RPBE": -0.02}, {"member": "Ti", "r²SCAN+rVV10": -0.72, "HSE06-D3(BJ)": -0.83, "rev-vdW-DF2": -0.59, "RPBE": 0.07}, {"member": "Zr", "note": "In RPBE another of its products lies lower. In such a lowest product the bridging O usually keeps an H, and the graft can gain a further bond to the surface, which the value includes.", "r²SCAN+rVV10": -1.24, "HSE06-D3(BJ)": -1.33, "rev-vdW-DF2": -1.06, "RPBE": -0.09}], "agreement": {"margin": 0.03, "all methods but RPBE": {"on_each_member's_sign": {"agree": 3, "disagree": 0}, "on_each_pair's_order": {"agree": 2, "disagree": 0, "too_close_to_tell": 1}}, "all methods": {"on_each_member's_sign": {"agree": 1, "disagree": 1, "too_close_to_tell": 1}, "on_each_pair's_order": {"agree": 2, "disagree": 1}}, "HSE06-D3(BJ) against r²SCAN+rVV10": {"on_each_member's_sign": {"agree": 3, "disagree": 0}, "on_each_pair's_order": {"agree": 2, "disagree": 0, "too_close_to_tell": 1}, "mean_difference": -0.0833, "mean_absolute_difference_as_percent_of_the_mean_size": 9.4, "mean_absolute_difference_in_changes_between_members_as_percent_of_their_mean_size": 11.1}, "rev-vdW-DF2 against r²SCAN+rVV10": {"on_each_member's_sign": {"agree": 3, "disagree": 0}, "on_each_pair's_order": {"agree": 2, "disagree": 0, "too_close_to_tell": 1}, "mean_difference": 0.13, "mean_absolute_difference_as_percent_of_the_mean_size": 14.7, "mean_absolute_difference_in_changes_between_members_as_percent_of_their_mean_size": 18.5}, "RPBE against r²SCAN+rVV10": {"on_each_member's_sign": {"agree": 1, "disagree": 1, "too_close_to_tell": 1}, "on_each_pair's_order": {"agree": 2, "disagree": 0, "too_close_to_tell": 1}, "mean_difference": 0.873, "mean_absolute_difference_as_percent_of_the_mean_size": 98.5, "mean_absolute_difference_in_changes_between_members_as_percent_of_their_mean_size": 87.0}}}]}